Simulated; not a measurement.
{"formula": "Na2UTe2O10", "space_group": "C2/m", "property": "elastic stiffness", "method": {"name": "r²SCAN, from the stresses under strains of about 1% with the atoms relaxed, at 0 K", "program": "dft", "known_error": "In our tests of r²SCAN on semiconductors and insulators without moments, the bulk modulus was typically 6% from the measured one (167 crystals), and the shear modulus 4%, mostly too high (57)."}, "notes": ["The constants are the independent ones, in Voigt's notation, with x along a and y in the plane of a and b.", "The first three moduli are a polycrystal's, as Hill's means of Reuss's and Voigt's bounds, and they give the sound speeds and the Debye temperature. The hydrostatic bulk modulus is a single crystal's, in the limit of zero pressure. The minimum conductivity is Cahill's estimate of what vibrations alone would carry in the same solid fully disordered, at high temperature, and isn't the crystal's.", "An elastically stable crystal can still have unstable vibrations.", "The values leave out spin–orbit coupling.", "The remaining notes are on the crystal's structure and ground state.", "Where empty 5f levels set the gap, that in r²SCAN can be far narrower than a hybrid functional's, and we haven't tested it against measurement.", "With spin–orbit coupling a gap in r²SCAN is usually too narrow, so it needn't be nearer the real one than the gap without."], "caution": "Some of these results are doubtful; see the notes after them.", "structure": {"cell": {"a": 12.559, "b": 3.894, "c": 8.565, "beta": 91.88}, "sites": [["Na", "4i", 0.282, 0, 0.2128], ["U", "2a", 0, 0, 0], ["Te", "4i", 0.4337, 0, 0.6477], ["O", "4i", 0.0486, 0, 0.3109], ["O", "4i", 0.1435, 0, 0.9816], ["O", "4i", 0.2943, 0, 0.693], ["O", "4i", 0.416, 0, 0.422], ["O", "4i", 0.4997, 0, 0.8544]], "relaxed_in": "r²SCAN", "starting_structure": "a calculated one from the Open Quantum Materials Database"}, "values": {"bulk_modulus_GPa": 54.7, "shear_modulus_GPa": 33.6, "young_modulus_GPa": 83.7, "poisson_ratio": 0.24, "elastically_stable": true, "elastic_constants_GPa": {"C11": 48.5, "C12": 19.1, "C13": 29.2, "C22": 242, "C23": 42.4, "C33": 140, "C44": 60.3, "C55": 23.0, "C66": 13.2, "C15": -6.1, "C25": -4.1, "C35": -13.5, "C46": -0.3}, "density_g_per_cm3": 5.55, "hydrostatic_bulk_modulus_GPa": 41.4, "bulk_modulus_bounds_GPa": [41.4, 68.0], "shear_modulus_bounds_GPa": [25.3, 42.0], "universal_anisotropy_index": 3.9, "bulk_over_shear_modulus": 1.63, "young_moduli_along_x_y_z_GPa": [41.5, 227, 114], "linear_compressibilities_along_x_y_z_per_TPa": [18.7, 2.21, 3.28], "longitudinal_sound_speed_km_per_s": 4.24, "transverse_sound_speed_km_per_s": 2.46, "mean_sound_speed_km_per_s": 2.73, "debye_temperature_K": 338, "minimum_lattice_thermal_conductivity_W_per_m_K": 0.88}, "ground_state": {"method": "r²SCAN", "program": "dft", "energy_above_hull_meV_per_atom": 28, "magnetic_order": "none"}, "notes_on_the_results": {"notes": ["The crystal is so anisotropic that its polycrystal's moduli are only a rough guide."]}, "run_times": {"this_property": ["r²SCAN relaxation in a fixed cell for the elastic constants, 9 runs (15 atoms, 96 k-points): from 15 s (2 steps) to 82 s (12 steps) on 16 vCPUs (AMD EPYC), summing to 8.5 min."]}}